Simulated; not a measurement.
{"material": "amorphous HfO₂", "defect": "interstitial Au", "method": "These results are calculated by density functional theory, in the hybrid HSE06 unless a key names another functional. The film is modelled by 6 periodic cells, with no surface, which were chosen from 12 for a low energy and a wide gap. First the learned potential PET-MAD-S 1.6 quenched them from the melt at about 70 K/ps, with springs to keep hot anions from pairing. r²SCAN then aged each by keeping whichever of over 100 local disturbances lowered it, and r²SCAN+rVV10 relaxed it to zero stress. Plain r²SCAN then relaxed its atoms once more. Each site is a random hollow of a cell. The film only relaxes about the defect, and isn't melted or annealed with it, so an impurity that was there during growth may be bonded otherwise. The search can move the defect by a bond or more, and to another place at each charge. Our plane-wave PAW DFT code relaxed each charge at fixed volume and spin, first in r²SCAN (500 eV) from distorted starts and from the neighbouring charges' structures, and then in HSE06 (450 eV) from the best of those, at Γ. Spin–orbit coupling and zero-point motion are left out. Charged cells have Kumagai and Oba's correction, and vertical levels that of Gake et al., both in our own code, with the film's dielectric constants from perturbation theory in r²SCAN, at Γ in one to three of its cells.", "known_error": "In our tests, mostly on vacancies, H and main-group guests in oxides and nitrides, a site's thermodynamic level in HSE06 moved by 0.05 eV in VASP at the same structures (root mean square), by 0.2 in a cell four times as large, and by 0.2 with 60% more starts, which moved a mean of six sites by 0.1. Most hardly moved, and a few by 1 eV or more. Those starts moved HSE06's vertical levels by 0.4 eV, and formation energies in both HSE06 and r²SCAN by 0.2, apart from two sites in Si₃N₄. Where we compared them, HSE06's gaps of such cells lay from about 1.5 eV under measured ones (SiO₂ and AlN) to about 1 over (Nb₂O₅), so whether a level near an edge is in a real film's gap isn't settled.", "check_against_measurements": "In HSE06, eleven vertical levels in amorphous oxides were 0.9 eV from measured absorption, photoemission and detrapping energies (root mean square), which misses our bar of 0.6, though an absorption also has the attraction that these leave out. The error in a change was 1.2 eV, against 2.1 for predicting none. HSE06's thermodynamic levels in two silicate glasses failed against redox potentials in melts: under 80% of pairs were in order, and changes were worse than predicting none. A melt compensates each charge and these cells don't, and the errors follow the defect's charge, by about 1 eV for each unit.", "definitions": "A level is the Fermi level at which two relaxed charges are equal in energy, whatever barrier lies between them. A vertical level keeps the atoms of its first charge, and has no attraction between electron and hole. Each method's edges are its own highest filled and lowest empty levels of the same cell with nothing added. They can be tail states, and they and the film's own traps can lie on the miscoordinated atoms that a fast quench leaves. U is the level at which a charge gains an electron less that at which it loses one. It is given only at sites where every carrier is on or beside the defect, and the spin on the Au changes in both steps with no bond between anions made or broken, so its mean needn't be the difference of the mean levels. A carrier counts as spread if under about half of it lies in a sphere of 15 atoms' volume. So small a cell can't hold a shallow, hydrogen-like state. A state with no unpaired electron is spin-restricted. Each method has its own state of each charge, which is the lowest that it found, except that one with a spread carrier has to be 0.7 eV lower to count, and one with a carrier trapped elsewhere 0.5 eV. Charges that weren't tried can be lower, as the film itself can trap further carriers. A bond is any contact within 0.45 Å of the covalent radii's sum that no third atom bridges at over 80°. Formation energies have the Fermi level at the method's own valence edge, and exchange atoms with fcc Au. They leave out what the glass itself gained, where undoing the defect shows a gain. If the Au held all the change, its formal valence would be the charge. An atom's spin or share is that in its Voronoi cell.", "charges_tried": ["+3", "+2", "+1", "0", "−1"], "site": "2 of 6", "caution": "Some of these results are doubtful; see the notes after them.", "place_angstrom": [5.23, 10.95, 0.51], "the_host_cells_atoms_by_number_of_bonds_in_r2scan": {"Hf": {"6": 9, "7": 20, "8": 6, "9": 1}, "O": {"2": 1, "3": 37, "4": 32, "5": 2}}, "structure_before_relaxing_made_from_the_r2scan_host": {"lattice_angstrom": [[10.716, 0.198, -0.135], [0.195, 10.856, 0.181], [-0.131, 0.181, 10.721]], "positions_angstrom": {"Hf1": [1.67, 3.96, 5.41], "Hf2": [6.84, 9.04, 3.73], "Hf3": [1.4, 0.49, 5.13], "Hf4": [10.37, 1.7, 2.47], "Hf5": [6.75, 5.89, 2.44], "Hf6": [5.94, 1.47, 8.75], "Hf7": [9.3, 11.17, 10.78], "Hf8": [10.06, 5.91, 7.61], "Hf9": [9.34, 3.9, 4.69], "Hf10": [2.89, 4.46, 9.14], "Hf11": [5.9, 4.32, 7.35], "Hf12": [5.94, 4.17, 10.67], "Hf13": [2.96, 1.64, 7.52], "Hf14": [10.06, 9.2, 4.92], "Hf15": [5.26, 6.97, 9.06], "Hf16": [3.14, 9.58, 9.57], "Hf17": [7.66, 6.71, 5.67], "Hf18": [6.6, 9.41, 0.5], "Hf19": [2.44, 4.19, 1.81], "Hf20": [4.82, 9.37, 6.46], "Hf21": [9.97, 4.2, 0.06], "Hf22": [1.61, 8.99, 2.24], "Hf23": [10.19, 6.52, 2.88], "Hf24": [7.77, 9.19, 8.01], "Hf25": [6.88, 1.93, 2.2], "Hf26": [0.23, 10.12, 8.13], "Hf27": [4.4, 6.13, 4.87], "Hf28": [4.11, 7.13, 1.28], "Hf29": [2.0, 7.46, 6.84], "Hf30": [1.72, 1.21, 0.14], "Hf31": [8.98, 7.84, 10.76], "Hf32": [9.47, 2.66, 7.6], "Hf33": [4.57, 2.64, 4.63], "Hf34": [1.31, 6.86, 10.36], "Hf35": [4.22, 10.75, 2.73], "Hf36": [7.54, 0.67, 5.51], "O37": [5.91, 6.32, 6.53], "O38": [1.08, 9.46, 6.24], "O39": [8.3, 10.36, 4.19], "O40": [10.89, 7.74, 1.1], "O41": [1.42, 5.94, 8.25], "O42": [3.9, 3.96, 0.49], "O43": [8.36, 4.91, 6.44], "O44": [4.77, 8.72, 10.52], "O45": [1.63, 2.27, 1.87], "O46": [2.92, 12.92, 5.52], "O47": [9.86, 4.17, 8.78], "O48": [5.77, 6.01, 0.48], "O49": [3.08, 4.05, 3.8], "O50": [10.38, 2.18, 0.23], "O51": [2.34, 2.45, 9.4], "O52": [8.77, 2.79, 3.06], "O53": [10.02, 6.48, 9.68], "O54": [5.26, 10.09, 4.49], "O55": [4.22, 5.5, 7.98], "O56": [8.57, 6.46, 1.55], "O57": [6.48, 1.84, 4.32], "O58": [3.57, 8.38, 7.98], "O59": [6.67, 10.97, 7.29], "O60": [7.33, 10.84, 9.79], "O61": [0.13, 5.08, 4.43], "O62": [7.0, 8.8, 5.87], "O63": [0.42, 2.4, 4.34], "O64": [8.83, 2.14, 5.75], "O65": [1.35, 4.74, 10.56], "O66": [10.68, 10.97, 4.02], "O67": [6.36, 8.0, 1.96], "O68": [7.37, 2.75, 7.96], "O69": [8.59, 9.35, 1.06], "O70": [3.64, 8.67, 2.54], "O71": [2.53, 3.62, 7.25], "O72": [4.54, 1.8, 2.78], "O73": [8.55, 0.98, 1.52], "O74": [10.65, 4.05, 6.44], "O75": [2.51, 5.83, 5.66], "O76": [3.22, 0.0, 0.67], "O77": [6.55, 5.36, 8.98], "O78": [4.63, 5.95, 2.85], "O79": [8.79, 7.82, 4.11], "O80": [1.26, 8.44, 8.75], "O81": [4.18, 0.38, 8.78], "O82": [0.54, 10.55, 1.32], "O83": [3.32, 10.74, 6.54], "O84": [2.19, -0.24, 3.37], "O85": [8.21, 5.38, 3.88], "O86": [5.37, 4.34, 5.25], "O87": [2.31, 6.24, 1.68], "O88": [6.34, 3.89, 2.11], "O89": [6.27, 7.04, 4.18], "O90": [4.9, 2.24, 6.76], "O91": [5.87, 8.63, 8.04], "O92": [10.81, 4.87, 1.8], "O93": [6.27, 1.91, 0.17], "O94": [0.72, 1.14, 7.0], "O95": [8.09, 4.01, 0.23], "O96": [6.27, 10.57, 2.16], "O97": [10.72, 7.36, 6.23], "O98": [2.37, 8.43, 0.4], "O99": [3.75, 7.97, 5.53], "O100": [9.25, 10.14, 6.7], "O101": [8.51, 7.34, 7.49], "O102": [0.61, 8.02, 3.7], "O103": [9.55, 9.42, 9.36], "O104": [4.92, 3.32, 8.99], "O105": [7.22, 8.08, 9.89], "O106": [3.35, 6.57, 10.04], "O107": [1.63, 10.9, 9.43], "O108": [9.58, 1.03, 8.72], "Au109": [5.23, 10.95, 0.51]}}, "gap_in_hse06_ev": 5.43, "gap_in_r2scan_ev": 4.33, "levels": [{"charges": "+3/+2", "above_valence_edge_in_hse06_ev": 2.26, "below_conduction_edge_in_hse06_ev": 3.17, "above_valence_edge_in_r2scan_ev": 1.52}, {"charges": "+2/+1", "above_valence_edge_in_hse06_ev": 1.16, "below_conduction_edge_in_hse06_ev": 4.27, "above_valence_edge_in_r2scan_ev": 0.46}, {"charges": "+1/0", "above_valence_edge_in_hse06_ev": 3.97, "below_conduction_edge_in_hse06_ev": 1.47, "above_valence_edge_in_r2scan_ev": 3.12}, {"charges": "0/−1", "above_valence_edge_in_hse06_ev": 2.68, "below_conduction_edge_in_hse06_ev": 2.76, "above_valence_edge_in_r2scan_ev": 1.75}, {"charges": "+3/+1", "above_valence_edge_in_hse06_ev": 1.71, "below_conduction_edge_in_hse06_ev": 3.72, "above_valence_edge_in_r2scan_ev": 0.99}, {"charges": "+1/−1", "above_valence_edge_in_hse06_ev": 3.32, "below_conduction_edge_in_hse06_ev": 2.11, "above_valence_edge_in_r2scan_ev": 2.43}], "vertical_levels": [{"from_charge": "+3", "to_charge": "+2", "above_valence_edge_in_hse06_ev": 3.71, "below_conduction_edge_in_hse06_ev": 1.72}, {"from_charge": "+2", "to_charge": "+3", "above_valence_edge_in_hse06_ev": 0.83, "below_conduction_edge_in_hse06_ev": 4.6}, {"from_charge": "+2", "to_charge": "+1", "above_valence_edge_in_hse06_ev": 3.79, "below_conduction_edge_in_hse06_ev": 1.64}, {"from_charge": "+1", "to_charge": "+2", "above_valence_edge_in_hse06_ev": -0.24, "below_conduction_edge_in_hse06_ev": 5.67, "notes_on_hse06": ["Here it lies within the valence band."]}, {"from_charge": "+1", "to_charge": "0", "above_valence_edge_in_hse06_ev": 5.18, "below_conduction_edge_in_hse06_ev": 0.25}, {"from_charge": "0", "to_charge": "+1", "above_valence_edge_in_hse06_ev": 2.39, "below_conduction_edge_in_hse06_ev": 3.04}, {"from_charge": "0", "to_charge": "−1", "above_valence_edge_in_hse06_ev": 4.48, "below_conduction_edge_in_hse06_ev": 0.96}, {"from_charge": "−1", "to_charge": "0", "above_valence_edge_in_hse06_ev": 1.46, "below_conduction_edge_in_hse06_ev": 3.98}], "u_by_charge_in_hse06_ev": {"+2": -1.1, "+1": 2.81, "0": -1.29}, "states_in_hse06": [{"charge": "+3", "unpaired_electrons": 0, "carriers": "on or beside the defect", "lowest_of_the_charges_tried_at_fermi_levels": "below 1.71 eV", "correction_included_in_hse06_ev": 1.75, "bonds_of_the_added_Au": "O at 1.97, O at 1.98, O at 2.01, O at 2.05, O at 2.47 Å", "unpaired_electrons_tried_in_either_method": [0, 2], "starts": {"HSE06": 2, "r²SCAN": 24}, "largest_force_ev_per_angstrom": 0.032, "relaxed_positions_of_atoms_that_moved_over_0.15_angstrom": {"Hf1": [1.94, 4.21, 5.38], "Hf2": [7.2, 9.05, 3.69], "Hf4": [10.08, 1.46, 2.44], "Hf6": [5.98, 1.38, 8.48], "Hf7": [9.06, 11.05, 10.72], "Hf9": [9.6, 3.86, 4.56], "Hf10": [2.7, 4.62, 9.15], "Hf11": [5.16, 4.34, 7.29], "Hf14": [10.01, 9.08, 5.06], "Hf16": [3.16, 9.57, 9.75], "Hf17": [7.81, 6.47, 5.66], "Hf18": [6.39, 9.54, 0.57], "Hf19": [2.06, 4.13, 1.79], "Hf20": [4.77, 9.61, 6.68], "Hf21": [9.74, 4.44, 0.08], "Hf22": [1.48, 9.13, 2.46], "Hf24": [7.86, 8.96, 7.83], "Hf25": [6.83, 1.96, 2.4], "Hf27": [4.54, 6.44, 4.91], "Hf30": [1.07, 1.38, -0.27], "Hf31": [8.81, 7.84, 10.75], "Hf32": [9.76, 2.61, 7.49], "Hf33": [4.45, 2.54, 4.65], "Hf34": [1.23, 6.97, 10.46], "Hf35": [4.41, 10.39, 3.03], "Hf36": [7.63, 0.93, 5.69], "O37": [6.08, 5.83, 6.24], "O39": [8.37, 10.61, 4.35], "O42": [3.82, 3.8, 0.4], "O43": [8.79, 4.79, 6.3], "O44": [4.75, 8.57, 10.56], "O45": [2.15, 2.01, 1.26], "O46": [2.79, 13.01, 5.64], "O49": [2.84, 3.74, 3.55], "O50": [10.38, 2.54, 0.64], "O51": [1.92, 2.66, 9.13], "O54": [5.5, 9.84, 4.69], "O55": [4.01, 5.85, 7.91], "O56": [8.59, 6.11, 1.27], "O57": [6.5, 2.09, 4.51], "O58": [3.62, 8.52, 8.12], "O59": [6.62, 10.67, 7.17], "O60": [7.19, 10.92, 9.86], "O61": [0.35, 5.08, 4.39], "O62": [8.0, 8.54, 5.74], "O63": [0.42, 2.2, 4.02], "O64": [9.19, 2.13, 5.62], "O65": [1.19, 4.81, 10.54], "O66": [10.83, 10.62, 3.8], "O68": [7.68, 2.07, 7.63], "O70": [3.53, 8.57, 2.72], "O71": [3.01, 3.75, 7.28], "O72": [4.66, 1.53, 2.97], "O73": [8.35, 1.0, 1.39], "O74": [11.04, 3.95, 6.43], "O75": [2.55, 6.07, 5.58], "O76": [4.12, -0.23, 0.66], "O77": [6.24, 5.31, 8.89], "O79": [8.98, 7.99, 3.58], "O81": [4.22, 0.24, 8.52], "O82": [0.38, 10.64, 1.21], "O83": [3.22, 10.84, 6.38], "O84": [2.3, -0.11, 3.31], "O85": [8.43, 5.45, 3.81], "O86": [4.49, 4.39, 5.28], "O89": [6.46, 7.13, 4.22], "O91": [6.0, 8.19, 7.55], "O93": [5.96, 1.87, 0.36], "O95": [7.98, 3.65, -0.05], "O96": [6.44, 10.53, 2.38], "O98": [2.32, 8.52, 0.59], "O99": [3.77, 8.13, 5.7], "O100": [9.32, 10.31, 6.86], "O101": [8.47, 7.01, 7.63], "O102": [0.77, 7.89, 3.81], "O104": [5.02, 3.14, 8.98], "O105": [7.1, 8.19, 9.78], "O107": [1.86, 11.0, 9.33], "O108": [9.96, 1.17, 9.04], "Au109": [4.2, 12.66, 0.79]}}, {"charge": "+2", "unpaired_electrons": 1, "carriers": "on or beside the defect", "correction_included_in_hse06_ev": 1.01, "bonds_of_the_added_Au": "O at 2.11, O at 2.14, O at 2.18, O at 2.20 Å", "atoms_with_most_spin": [{"atom": "Au109", "spin": 0.49}, {"atom": "O42", "spin": 0.15, "from_the_added_atom_angstrom": 2.2, "bonds": "Hf at 2.17, Hf at 2.19, Au at 2.20, Hf at 2.30 Å"}, {"atom": "O93", "spin": 0.14, "from_the_added_atom_angstrom": 2.1, "bonds": "Au at 2.11, Hf at 2.14, Hf at 2.15, Hf at 2.69 Å"}, {"atom": "O76", "spin": 0.1, "from_the_added_atom_angstrom": 2.2, "bonds": "Hf at 2.15, Au at 2.18, Hf at 2.23, Hf at 2.33 Å"}], "other_minima": [{"uncorrected_energy_over_this_in_hse06_ev": 0.16, "unpaired_electrons": 1}], "unpaired_electrons_tried_in_either_method": [1], "starts": {"HSE06": 2, "r²SCAN": 23}, "largest_force_ev_per_angstrom": 0.029, "relaxed_positions_of_atoms_that_moved_over_0.15_angstrom": {"Hf1": [1.94, 4.19, 5.37], "Hf2": [7.2, 9.05, 3.7], "Hf4": [10.17, 1.52, 2.4], "Hf6": [6.0, 1.38, 8.51], "Hf7": [9.08, 11.06, 10.74], "Hf9": [9.6, 3.85, 4.56], "Hf10": [2.69, 4.62, 9.16], "Hf11": [5.14, 4.32, 7.3], "Hf14": [10.01, 9.09, 5.04], "Hf16": [3.2, 9.57, 9.76], "Hf17": [7.81, 6.47, 5.66], "Hf18": [6.39, 9.52, 0.56], "Hf19": [2.13, 4.15, 1.77], "Hf20": [4.78, 9.6, 6.67], "Hf21": [9.75, 4.44, 0.07], "Hf22": [1.48, 9.12, 2.46], "Hf24": [7.88, 8.96, 7.83], "Hf25": [6.86, 1.93, 2.37], "Hf27": [4.54, 6.43, 4.91], "Hf30": [1.1, 1.38, -0.26], "Hf31": [8.83, 7.85, 10.76], "Hf32": [9.78, 2.61, 7.5], "Hf34": [1.23, 6.99, 10.45], "Hf35": [4.43, 10.37, 2.98], "Hf36": [7.63, 0.93, 5.7], "O37": [6.08, 5.83, 6.25], "O39": [8.37, 10.58, 4.38], "O42": [3.77, 3.94, 0.36], "O43": [8.8, 4.8, 6.29], "O44": [4.79, 8.51, 10.52], "O45": [1.97, 2.07, 1.36], "O46": [2.82, 13.0, 5.64], "O49": [2.86, 3.75, 3.55], "O50": [10.27, 2.49, 0.5], "O51": [1.89, 2.68, 9.12], "O54": [5.5, 9.82, 4.67], "O55": [4.0, 5.86, 7.9], "O56": [8.61, 6.15, 1.31], "O57": [6.52, 2.07, 4.5], "O58": [3.63, 8.53, 8.11], "O59": [6.63, 10.66, 7.17], "O60": [7.21, 10.92, 9.86], "O61": [0.35, 5.08, 4.39], "O62": [8.0, 8.53, 5.75], "O63": [0.44, 2.22, 4.07], "O64": [9.19, 2.14, 5.63], "O65": [1.18, 4.84, 10.53], "O66": [10.83, 10.64, 3.78], "O68": [7.69, 2.07, 7.65], "O70": [3.51, 8.54, 2.75], "O71": [3.02, 3.74, 7.28], "O72": [4.66, 1.51, 2.96], "O74": [11.04, 3.95, 6.43], "O75": [2.55, 6.06, 5.57], "O76": [4.18, -0.41, 0.65], "O77": [6.21, 5.27, 8.9], "O79": [8.98, 7.98, 3.58], "O81": [4.25, 0.24, 8.51], "O82": [0.42, 10.63, 1.2], "O83": [3.24, 10.84, 6.39], "O84": [2.32, -0.12, 3.3], "O85": [8.43, 5.45, 3.81], "O86": [4.51, 4.38, 5.27], "O89": [6.46, 7.12, 4.21], "O91": [6.01, 8.19, 7.55], "O93": [6.05, 1.88, 0.38], "O95": [7.95, 3.77, 0.0], "O96": [6.48, 10.54, 2.38], "O98": [2.33, 8.54, 0.58], "O99": [3.77, 8.12, 5.7], "O100": [9.33, 10.3, 6.87], "O101": [8.47, 7.0, 7.62], "O102": [0.75, 7.89, 3.81], "O104": [4.99, 3.11, 8.99], "O105": [7.12, 8.19, 9.77], "O107": [1.9, 11.01, 9.31], "O108": [9.99, 1.14, 9.02], "Au109": [4.15, 12.62, 0.79]}}, {"charge": "+1", "unpaired_electrons": 0, "carriers": "on or beside the defect", "lowest_of_the_charges_tried_at_fermi_levels": "above 1.71 eV and below 3.32 eV", "correction_included_in_hse06_ev": 0.49, "bonds_of_the_added_Au": "O at 2.02, O at 2.09, Hf at 3.01 Å", "other_minima": [{"uncorrected_energy_over_this_in_hse06_ev": 0.39, "unpaired_electrons": 0}], "unpaired_electrons_tried_in_either_method": [0, 2], "starts": {"HSE06": 2, "r²SCAN": 24}, "largest_force_ev_per_angstrom": 0.02, "relaxed_positions_of_atoms_that_moved_over_0.15_angstrom": {"Hf1": [1.89, 4.17, 5.36], "Hf2": [7.15, 9.1, 3.69], "Hf5": [6.97, 5.64, 2.08], "Hf6": [5.93, 1.37, 8.49], "Hf7": [8.59, 11.71, 10.65], "Hf9": [9.54, 3.97, 4.61], "Hf10": [2.65, 4.55, 9.17], "Hf11": [5.08, 4.29, 7.28], "Hf12": [5.82, 3.96, 10.63], "Hf14": [10.07, 9.11, 5.11], "Hf16": [3.2, 9.57, 9.73], "Hf18": [6.41, 9.37, 0.52], "Hf19": [2.07, 4.1, 1.79], "Hf20": [4.75, 9.58, 6.61], "Hf21": [9.72, 4.55, 0.07], "Hf22": [1.53, 9.1, 2.35], "Hf23": [10.28, 6.65, 2.85], "Hf24": [7.82, 9.08, 7.87], "Hf25": [6.95, 1.77, 2.74], "Hf27": [4.55, 6.42, 4.86], "Hf28": [4.08, 6.98, 1.39], "Hf30": [0.96, 1.33, -0.16], "Hf31": [8.97, 8.11, 10.73], "Hf32": [9.84, 2.64, 7.56], "Hf35": [4.37, 10.42, 2.95], "Hf36": [7.64, 1.03, 5.8], "O37": [6.05, 5.77, 6.22], "O39": [7.96, 10.95, 4.25], "O42": [3.7, 3.68, 0.43], "O43": [8.76, 4.98, 6.25], "O44": [4.77, 8.42, 10.51], "O45": [1.34, 2.2, 1.62], "O46": [2.83, 13.0, 5.67], "O47": [9.62, 4.22, 8.78], "O48": [5.65, 5.84, 0.47], "O49": [2.86, 3.71, 3.55], "O50": [9.89, 2.44, 0.28], "O51": [1.71, 2.66, 9.13], "O54": [5.38, 9.94, 4.62], "O55": [3.98, 5.84, 7.9], "O56": [8.77, 6.46, 1.38], "O57": [6.53, 2.34, 4.68], "O58": [3.63, 8.5, 8.1], "O59": [6.55, 10.7, 7.07], "O60": [7.06, 10.63, 9.57], "O61": [0.31, 5.14, 4.38], "O62": [8.06, 8.71, 5.74], "O64": [9.16, 2.3, 5.73], "O65": [1.15, 4.81, 10.55], "O67": [6.54, 7.92, 1.94], "O68": [7.72, 2.02, 7.76], "O69": [8.47, 9.63, 0.81], "O70": [3.6, 8.53, 2.7], "O71": [2.92, 3.74, 7.29], "O72": [4.76, 1.51, 2.99], "O73": [8.49, 0.97, 1.68], "O74": [10.99, 4.06, 6.5], "O75": [2.51, 6.05, 5.56], "O76": [4.14, -0.41, 0.56], "O77": [6.19, 5.1, 8.9], "O78": [4.92, 5.93, 2.93], "O79": [8.99, 8.12, 3.6], "O80": [1.33, 8.47, 8.91], "O81": [4.18, 0.24, 8.52], "O83": [3.22, 10.84, 6.44], "O85": [8.31, 5.54, 3.78], "O86": [4.4, 4.39, 5.3], "O88": [6.24, 3.59, 2.04], "O89": [6.27, 7.46, 4.47], "O91": [6.0, 8.2, 7.59], "O93": [6.87, 1.9, -0.35], "O95": [7.81, 4.46, 0.43], "O96": [6.4, 10.49, 2.25], "O98": [2.41, 8.46, 0.56], "O99": [3.74, 8.11, 5.68], "O100": [9.33, 10.46, 6.81], "O101": [8.43, 7.11, 7.58], "O102": [0.75, 8.0, 3.81], "O103": [9.49, 9.34, 9.13], "O104": [4.73, 3.07, 9.0], "O106": [3.26, 6.44, 10.15], "O107": [1.84, 10.99, 9.39], "O108": [9.95, 1.12, 9.05], "Au109": [4.08, 12.46, 0.67]}}, {"charge": "0", "unpaired_electrons": 1, "carriers": "on or beside the defect", "bonds_of_the_added_Au": "O at 2.27, O at 2.34, Hf at 2.77 Å", "atoms_with_most_spin": [{"atom": "Au109", "spin": 0.38}, {"atom": "O76", "spin": 0.16, "from_the_added_atom_angstrom": 2.3, "bonds": "Hf at 2.13, Hf at 2.14, Hf at 2.22, Au at 2.27 Å"}, {"atom": "O42", "spin": 0.13, "from_the_added_atom_angstrom": 2.3, "bonds": "Hf at 2.14, Hf at 2.20, Hf at 2.23, Au at 2.34 Å"}, {"atom": "Hf30", "spin": 0.1, "from_the_added_atom_angstrom": 2.8, "bonds": "O at 2.06, O at 2.06, O at 2.08, O at 2.12, O at 2.13, O at 2.20, Au at 2.77 Å"}], "other_minima": [{"uncorrected_energy_over_this_in_hse06_ev": 0.19, "unpaired_electrons": 1}], "unpaired_electrons_tried_in_either_method": [1], "starts": {"HSE06": 2, "r²SCAN": 24}, "largest_force_ev_per_angstrom": 0.026, "relaxed_positions_of_atoms_that_moved_over_0.15_angstrom": {"Hf1": [1.9, 4.15, 5.35], "Hf2": [7.15, 9.09, 3.71], "Hf5": [6.98, 5.62, 2.07], "Hf6": [5.91, 1.36, 8.5], "Hf7": [8.57, 11.73, 10.62], "Hf9": [9.55, 3.96, 4.63], "Hf10": [2.64, 4.53, 9.18], "Hf11": [5.04, 4.26, 7.28], "Hf12": [5.75, 3.95, 10.65], "Hf13": [2.8, 1.61, 7.61], "Hf14": [10.08, 9.09, 5.11], "Hf16": [3.26, 9.59, 9.76], "Hf18": [6.43, 9.33, 0.52], "Hf19": [2.09, 4.09, 1.76], "Hf20": [4.76, 9.56, 6.58], "Hf21": [9.71, 4.53, 0.06], "Hf22": [1.53, 9.1, 2.37], "Hf24": [7.82, 9.07, 7.87], "Hf25": [6.94, 1.74, 2.73], "Hf27": [4.54, 6.39, 4.85], "Hf28": [4.08, 6.96, 1.38], "Hf30": [0.98, 1.3, -0.15], "Hf31": [8.99, 8.11, 10.72], "Hf32": [9.91, 2.63, 7.6], "Hf33": [4.44, 2.53, 4.62], "Hf35": [4.4, 10.4, 2.86], "Hf36": [7.65, 1.02, 5.83], "O37": [6.04, 5.71, 6.21], "O39": [8.01, 10.94, 4.27], "O42": [3.74, 3.9, 0.42], "O43": [8.77, 4.99, 6.23], "O44": [4.8, 8.35, 10.48], "O45": [1.2, 2.25, 1.66], "O46": [2.84, 12.98, 5.68], "O47": [9.59, 4.22, 8.76], "O48": [5.67, 5.85, 0.46], "O49": [2.85, 3.68, 3.52], "O50": [9.86, 2.44, 0.22], "O51": [1.55, 2.68, 9.05], "O54": [5.37, 9.94, 4.59], "O55": [3.96, 5.85, 7.87], "O56": [8.76, 6.46, 1.37], "O57": [6.52, 2.3, 4.68], "O58": [3.64, 8.53, 8.11], "O59": [6.55, 10.68, 7.06], "O60": [7.06, 10.6, 9.55], "O61": [0.31, 5.1, 4.36], "O62": [8.06, 8.69, 5.74], "O64": [9.14, 2.32, 5.8], "O65": [1.14, 4.79, 10.53], "O66": [10.71, 10.77, 3.99], "O67": [6.55, 7.91, 1.97], "O68": [7.75, 1.96, 7.83], "O69": [8.51, 9.65, 0.77], "O70": [3.59, 8.5, 2.71], "O71": [2.92, 3.72, 7.29], "O72": [4.76, 1.51, 2.95], "O73": [8.48, 0.98, 1.65], "O74": [11.0, 4.05, 6.49], "O75": [2.5, 6.03, 5.55], "O76": [4.34, -0.58, 0.55], "O77": [6.15, 5.05, 8.89], "O78": [4.92, 5.92, 2.93], "O79": [8.99, 8.12, 3.6], "O80": [1.33, 8.44, 8.91], "O81": [4.18, 0.24, 8.53], "O83": [3.24, 10.83, 6.45], "O85": [8.31, 5.54, 3.78], "O86": [4.37, 4.36, 5.29], "O88": [6.23, 3.58, 2.05], "O89": [6.25, 7.45, 4.49], "O91": [6.01, 8.17, 7.56], "O93": [6.79, 1.87, -0.33], "O95": [7.79, 4.45, 0.43], "O96": [6.47, 10.49, 2.27], "O98": [2.41, 8.48, 0.56], "O99": [3.74, 8.08, 5.68], "O100": [9.35, 10.45, 6.8], "O101": [8.42, 7.09, 7.58], "O102": [0.76, 7.97, 3.81], "O103": [9.5, 9.29, 9.09], "O104": [4.65, 3.04, 9.02], "O106": [3.24, 6.47, 10.12], "O107": [1.86, 10.97, 9.35], "O108": [9.97, 1.05, 9.06], "Au109": [3.82, 12.43, 0.79]}}, {"charge": "−1", "unpaired_electrons": 0, "carriers": "on or beside the defect", "lowest_of_the_charges_tried_at_fermi_levels": "above 3.32 eV", "correction_included_in_hse06_ev": -0.31, "bonds_of_the_added_Au": "Hf at 2.80, Hf at 2.89, Hf at 2.91, Hf at 2.97, Hf at 3.08 Å", "other_minima": [{"uncorrected_energy_over_this_in_hse06_ev": 0.22, "unpaired_electrons": 0}], "unpaired_electrons_tried_in_either_method": [0], "starts": {"HSE06": 2, "r²SCAN": 27}, "largest_force_ev_per_angstrom": 0.031, "relaxed_positions_of_atoms_that_moved_over_0.15_angstrom": {"Hf5": [6.89, 5.86, 2.26], "Hf6": [5.94, 1.39, 8.55], "Hf7": [8.86, 11.63, 10.68], "Hf12": [6.17, 4.02, 10.64], "Hf13": [2.82, 1.59, 7.57], "Hf15": [5.39, 6.85, 9.16], "Hf21": [9.94, 4.37, 0.07], "Hf22": [1.56, 9.16, 2.12], "Hf25": [6.83, 1.85, 2.52], "Hf30": [1.44, 1.19, 0.07], "Hf31": [9.04, 8.09, 10.75], "Hf32": [9.63, 2.67, 7.53], "Hf35": [4.2, 10.62, 2.8], "Hf36": [7.62, 0.85, 5.71], "O37": [5.98, 6.21, 6.45], "O39": [8.22, 10.45, 4.36], "O47": [9.69, 4.21, 8.78], "O50": [10.2, 2.36, 0.32], "O56": [8.6, 6.89, 1.68], "O57": [6.47, 1.92, 4.5], "O58": [3.44, 8.52, 7.88], "O59": [6.51, 10.82, 7.15], "O60": [7.23, 10.7, 9.57], "O64": [9.11, 2.15, 5.66], "O68": [7.4, 2.42, 7.43], "O69": [8.51, 9.59, 0.92], "O72": [4.53, 1.67, 2.97], "O73": [8.46, 1.02, 1.69], "O76": [2.81, -0.12, 0.81], "O77": [6.69, 5.24, 8.94], "O81": [4.14, 0.27, 8.62], "O82": [0.36, 10.67, 1.29], "O83": [3.27, 10.8, 6.41], "O85": [8.33, 5.43, 3.78], "O88": [6.34, 3.72, 2.03], "O91": [5.8, 8.47, 8.03], "O93": [7.49, 2.14, -0.65], "O95": [8.09, 4.64, 0.59], "O96": [6.35, 10.48, 2.35], "O102": [0.58, 8.19, 3.66], "O103": [9.47, 9.44, 9.23], "O104": [5.07, 3.26, 8.98], "O107": [1.75, 10.94, 9.25], "O108": [9.83, 1.15, 8.84], "Au109": [5.06, 12.2, 0.54]}}], "notes_on_the_results": {"caution": ["This cell began to crystallise in the search, at one charge or more, by the strength of its Bragg reflections. So its levels and bonds needn't be an amorphous film's, and its searched states are given no formation energy."]}}